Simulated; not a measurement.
{"formula": "LiLa2FeO6", "space_group": "R-3", "property": "magnetic ordering temperature, exchange couplings and magnons", "method": {"name": "r²SCAN+U (U = 2.5 eV on Fe) fit to collinear orders' energies, with a classical Monte Carlo", "program": "The DFT code and UppASD 6.0.2", "known_error": "On oxides and fluorides with a U it was mostly too low, and came within a quarter of the measured ordering temperature for 7 of 9 in our first test but only 1 of 11 in a second, where it gave 0.1 to 2 times the measured one, and it was far too high for a ferromagnetic iodide."}, "notes": ["These values belong to the calculated collinear order, which may well not be the real one, and another order would have others.", "The couplings are from the energies of collinear orders, with the relaxed crystal held. 14 runs were made, in cells of up to 40 atoms. The k-meshes have 24 to 60 points.", "The model leaves out anisotropy, which can hold a collinear order against a small gain.", "The Curie–Weiss temperature is much rougher than an ordering temperature, and can have the wrong sign where couplings compete.", "A coupling's neighbours are the number of such pairs that an atom of its first site has, on average.", "With the same couplings, quantum spins S would have mean-field and Curie–Weiss temperatures (S + 1)/S times as large as these classical ones.", "With a U the couplings and magnons may still be too strong. Classical spins order too low, which can hide that in the temperature.", "The remaining notes are on the crystal's structure and ground state.", "In our tests on oxides, the gap in r²SCAN with a U missed measured ones by 0.5 eV on average, and was about as often too wide as too narrow.", "r²SCAN+U can choose the wrong magnetic order, or give one to a crystal that really has none."], "caution": "Some of these results are doubtful; see the notes after them.", "values": {"neel_temperature_K": null, "mean_field_temperature_K": null, "curie_weiss_temperature_K": -51, "model_keeps_the_order": false, "magnon_bandwidth_meV": null, "mean_spins_with_what_they_induce_μB": {"Fe": 3.0}, "chief_couplings": [{"pair": "Fe–Fe", "distance_Å": 5.39, "neighbours": 6, "spins": "67% opposed", "J_meV": -1.31}, {"pair": "Fe–Fe", "distance_Å": 5.46, "neighbours": 6, "spins": "67% opposed", "J_meV": -0.9}]}, "structure": {"cell": {"a": 5.459, "c": 13.111}, "sites": [["Li", "3a", 0, 0, 0], ["La", "6c", 0, 0, 0.2497], ["Fe", "3b", 0, 0, 0.5], ["O", "18f", 0.0176, 0.4599, 0.2472]], "relaxed_in": "r²SCAN+U (U = 2.5 eV on Fe)", "starting_structure": "a calculated one from the Materials Project"}, "ground_state": {"method": "r²SCAN+U", "program": "dft", "energy_above_hull_meV_per_atom": 0, "magnetic_order": "antiferromagnetic"}, "notes_on_the_results": {"notes": ["They are fitted to E = −Σ J e·e over pairs of unit vectors, so a positive J favours parallel spins. There are 4 couplings, out to 9.3 Å, which take in those of longer bonds. Of the couplings, 2 are too small to tell from none, and taken as none. The fit misses the energies by 0.03 meV per spin, where those energies span 8.9 meV per spin.", "All of one atom's couplings add up to: Fe +4.42 meV. In such a sum each counts as positive where it favours this order. In the model, parallel spins lie 8.8 meV per spin above this order, with the structure held.", "Cooled in UppASD, the model ends in a spiral or canted state, 0.09 meV per spin below this order. That gain is 4.0% of the cooled state's energy. In that state the Fe–Fe pairs at 5.39 Å that are parallel in this order have a mean cosine of −1.00, and the Fe–Fe pairs at 5.46 Å that are opposed in this order have a mean cosine of +0.22.", "In a classical Monte Carlo (UppASD) the cooled state orders at 5.7 K, against 18 K in mean field. Since that state isn't the collinear order that was calculated, neither of its temperatures is given as a value. In one direction the order has next to no stiffness, so the Monte Carlo's figure depends much on the shape of the sample that was simulated, and isn't given as a value."]}, "run_times": {"this_property": ["r²SCAN+U single point, 12 runs (spin-polarised): from 8 s (20 atoms, 60 k-points) to 18 s (40 atoms, 24 k-points) on 16 vCPUs (AMD EPYC), summing to 2.5 min.", "r²SCAN+U single point, 2 runs (20 atoms, 49 k-points, spin-polarised): 12 to 14 s each on 4 vCPUs (AMD EPYC).", "UppASD, classical Heisenberg Monte Carlo temperature scan with the model's ground state (2 spins and 12 couplings per cell, supercells of some thousands of spins): 26 s on 16 vCPUs (Intel Xeon).", "Together these used 48 vCPU-minutes."]}}